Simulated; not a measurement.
{"formula": "Sr2MgBiSb", "space_group": "Cmc2_1", "property": "Seebeck coefficient against doping and temperature", "of": {"carriers": "electrons"}, "method": {"name": "Boltzmann equation at a constant relaxation time, on r²SCAN's bands with spin–orbit coupling and without rVV10", "program": "The DFT code and BoltzTraP2 26.3.1", "known_error": "In our tests on 18 doped crystals with gaps under 1 eV in r²SCAN, it missed 76 measured coefficients by 24 μV/K in the median, and nine in ten by under 100. Our checks add no k-points between the lines that a note describes, so a value can occasionally be off by several times what they show, above all where many bands cross near an edge, as in a supercell."}, "notes": ["Each mass is that of one parabolic band with as many electrons and the same conductivity or Seebeck coefficient. Those are of the electrons alone, and count the undoped crystal's own among them.", "The values without an axis are for grains of all orientations side by side.", "While one sign of carrier conducts, the coefficient depends on how the relaxation time changes with energy, and not on its length. The second set of values has scattering in proportion to the density of states, which in doped crystals missed measurements by more, nearly always falling short, and sometimes had the wrong sign.", "Doping only moves the Fermi level in the static crystal's bands, which is crude at 10²¹ per cm³. Phonon drag and polarons are left out, and whether the crystal can be so doped or so heated isn't calculated.", "The remaining notes are on the crystal's structure and ground state.", "Without spin–orbit coupling, the gap in r²SCAN+rVV10 of a compound of Pb, Bi or Po can be far wider than the real one, as it is in PbTe and Bi₂Te₃.", "With spin–orbit coupling a gap in r²SCAN+rVV10 is usually too narrow, so it needn't be nearer the real one than the gap without."], "caution": "Some of these results are doubtful; see the notes after them.", "values": {"net_doping_per_cm3": [1e+18, 1e+19, 1e+20, 1e+21], "seebeck_coefficient_microvolt_per_K": {"300 K": [-383, -194, -60, null], "600 K": [-474, -280, -114, -55], "900 K": [-426, -339, -164, -76]}, "seebeck_coefficient_with_scattering_by_density_of_states_microvolt_per_K": {"300 K": [-337, -152, -32, null], "600 K": [-421, -228, -64, 25], "900 K": [-423, -274, -94, 25]}, "seebeck_coefficient_by_axis_microvolt_per_K": {"a": {"300 K": [-383, -194, -59, null], "600 K": [-474, -280, -114, -49], "900 K": [-453, -338, -163, -67]}, "b": {"300 K": [-384, -195, -60, null], "600 K": [-474, -280, -110, -37], "900 K": [-388, -332, -154, -63]}, "c": {"300 K": [-382, -194, -60, null], "600 K": [-475, -281, -118, -83], "900 K": [-333, -348, -182, -112]}}, "conductivity_over_relaxation_time_1e18_per_ohm_m_s": {"300 K": [0.09, 0.89, 7.9, null], "600 K": [0.084, 0.83, 7.5, 42], "900 K": [0.097, 0.75, 6.8, 40]}, "conductivity_over_relaxation_time_by_axis_1e18_per_ohm_m_s": {"a": {"300 K": [0.2, 1.9, 17, null], "600 K": [0.18, 1.8, 16, 89], "900 K": [0.21, 1.6, 15, 82]}, "b": {"300 K": [0.035, 0.34, 3.1, null], "600 K": [0.033, 0.32, 2.9, 12], "900 K": [0.038, 0.29, 2.6, 12]}, "c": {"300 K": [0.038, 0.38, 3.4, null], "600 K": [0.036, 0.35, 3.2, 26], "900 K": [0.046, 0.33, 3.1, 25]}}, "undoped_seebeck_coefficient_microvolt_per_K": {"600 K": -209, "900 K": -156}, "undoped_seebeck_coefficient_with_scattering_by_density_of_states_microvolt_per_K": {"600 K": -483, "900 K": -347}, "undoped_seebeck_coefficient_by_axis_microvolt_per_K": {"a": {"600 K": -343, "900 K": -258}, "b": {"600 K": -130, "900 K": -55}, "c": {"600 K": 151, "900 K": 89}}, "undoped_conductivity_over_relaxation_time_1e18_per_ohm_m_s": {"600 K": 0.0024, "900 K": 0.054}, "undoped_conductivity_over_relaxation_time_by_axis_1e18_per_ohm_m_s": {"a": {"600 K": 0.0047, "900 K": 0.1}, "b": {"600 K": 0.001, "900 K": 0.023}, "c": {"600 K": 0.0015, "900 K": 0.034}}, "undoped_carriers_of_each_sign_per_cm3": {"600 K": 1.9e+16, "900 K": 4.6e+17}, "fermi_level_above_the_conduction_band_bottom_eV": {"300 K": [-0.05, 0.02, 0.17, null], "600 K": [-0.16, -0.03, 0.15, 0.49], "900 K": [-0.28, -0.11, 0.12, 0.47]}, "conductivity_mass_in_electron_masses": {"300 K": [0.31, 0.32, 0.35, null], "600 K": [0.34, 0.34, 0.37, 0.67], "900 K": [0.37, 0.37, 0.41, 0.71]}, "seebeck_mass_in_electron_masses": {"300 K": [0.42, 0.42, 0.44, null], "600 K": [0.43, 0.43, 0.45, 0.93], "900 K": [0.46, 0.47, 0.5, 0.87]}, "highest_power_factor_over_relaxation_time_1e10_W_per_m_K2_s": {"300 K": 4.5, "600 K": 13, "900 K": 23}, "doping_at_that_power_factor_per_cm3": {"300 K": 8e+20, "600 K": 9e+20, "900 K": 8e+20}, "seebeck_coefficient_at_that_power_factor_microvolt_per_K": {"300 K": -35, "600 K": -58, "900 K": -84}, "with_a_coefficient_of_at_least_100_microvolt_per_K": {"highest_power_factor_over_relaxation_time_1e10_W_per_m_K2_s": {"300 K": 3.7, "600 K": 9.9, "900 K": 22}, "doping_at_that_power_factor_per_cm3": {"300 K": 2e+19, "600 K": 7e+19, "900 K": 4e+20}, "seebeck_coefficient_at_that_power_factor_microvolt_per_K": {"300 K": -132, "600 K": -136, "900 K": -100}}, "gap_of_these_bands_eV": 0.77}, "structure": {"cell": {"a": 4.802, "b": 17.878, "c": 8.069}, "sites": [["Sr", "4a", 0, 0.0297, 0], ["Sr", "4a", 0, 0.2056, 0.3367], ["Mg", "4a", 0, 0.4046, 0.1571], ["Bi", "4a", 0, 0.4336, 0.7879], ["Sb", "4a", 0, 0.1708, 0.7431]], "relaxed_in": "r²SCAN+rVV10", "starting_structure": "a calculated one from the Open Quantum Materials Database"}, "ground_state": {"method": "r²SCAN+rVV10", "program": "dft", "energy_above_hull_meV_per_atom": 1, "magnetic_order": "none"}, "notes_on_the_results": {"notes": ["The undoped crystal's own electrons and holes change the coefficient by 10 μV/K or more up to 10¹⁸ per cm³ at 900 K, and the second set's often at heavier doping and lower temperature too. Those values hang on the gap, and on giving electrons and holes the same relaxation time. r²SCAN usually makes a gap too narrow. HSE06 gives these bands a gap of 0.88 eV.", "The bands have a gap of 0.77 eV, against a gap of 1.16 eV without spin–orbit coupling.", "Within 0.3 eV of their bottom, the conduction bands have minima at the zone-boundary point k = (0, 1, 0) (one valley). Here k is in the reciprocal axes of the conventional cell. Valleys with a barrier of under 15 meV between them count as one. Where two bands cross, the interpolation can make the crossing look like a valley.", "The sums count the calculated bands' states within 1.2 eV of the band edges, with BoltzTraP2's limit on the Fermi function's argument (fd._FD_XMAX) set to 60. For the second set, our script finds the mean squared velocity at each energy in bins of 0.005 meV, on up to eight randomly shifted k-meshes.", "BoltzTraP2 interpolated the bands from 463 k-points that symmetry leaves distinct, and misses further points near the edges by about 1 meV. The crystal's lattice planes lie up to 8.9 Å apart, so each k-point near a band edge was put on a line of 16 across the zone, at right angles to those planes. As a check, the sums were repeated with lines of half as many, and with a Fourier series that is smoother from one line to the next, each time with other random shifts. That changes the given tables of Seebeck coefficients and conductivities by 3% or less, with a coefficient's size taken as at least 86 μV/K and at most 500.", "The undoped values hang on the gap, and the coefficient above all on the assumption that electrons and holes have the same relaxation time. At 600 K they hold only for a perfect crystal, since a real one's defects can outnumber so few carriers. At 300 K so few carriers cross the gap that they aren't given.", "A null Seebeck coefficient at one doping is where the Fermi level would lie over 0.5 eV beyond the gap, which wasn't calculated.", "The highest power factor is sought among the dopings of 10¹⁷ to 10²¹ per cm³ that give the coefficient the carriers' own sign, and leave the Fermi level within 0.5 eV of the gap. At 300, 600 and 900 K its coefficient is under 100 μV/K in size, so the carriers' own conduction of heat would leave a poor thermoelectric."]}, "run_times": {"this_property": ["r²SCAN single point, 2 runs (10 atoms): 13 s (36 k-points) and 25 s (144 k-points) on 4 vCPUs (AMD EPYC).", "r²SCAN single point with band energies, 6 runs (10 atoms, 36 k-points): from 14 s (bands at 8 k-points) to 31 s (bands at 48 k-points) on 4 vCPUs (AMD EPYC), summing to 1.9 min.", "r²SCAN+SOC single point with band energies, 4 runs (10 atoms, 36 k-points): from 26 s (bands at 34 k-points) to 57 s (bands at 122 k-points) on 16 vCPUs (AMD EPYC), summing to 2.6 min.", "r²SCAN+SOC single point with band energies (10 atoms, 36 k-points, bands at 208 k-points): 3.9 min on 16 vCPUs (Intel Xeon).", "BoltzTraP2, band interpolation and Boltzmann transport, 3 runs (10 atoms, 16 bands): from 24 s (463 irreducible k-points) to 35 s (369 irreducible k-points) on 4 vCPUs (AMD EPYC), summing to 91 s.", "BoltzTraP2, band interpolation and search for valleys (10 atoms, 16 bands, 261 irreducible k-points): 8 s on 4 vCPUs (AMD EPYC).", "Together these used 2.0 vCPU-hours."]}}